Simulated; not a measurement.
{"series": "A metal's adatom takes a ligand from the terrace and desorbs (the metal and its face: Re on Re(0001); the element that it takes: O; the atoms of that element that it already has: 2; its other ligands, which are O atoms: 0)", "what_changes": "the atoms of that element on the cell's terrace", "about": "These values are gathered from the members' own records, and the series may have further members that aren't given here. A pair of members is compared in the methods that have both. The methods disagree on it if two put it in opposite orders, each by more than any stated margin, and it's otherwise too close to tell if one is within that margin. Signs are counted likewise. A percentage is null where the mean size is within the margin. Agreement between methods doesn't show that they're right.", "quantities": [{"quantity": "the barrier to the ligand's uptake, from the lowest earlier minimum, in eV", "methods_and_checks": ["Plane-wave PAW DFT on slabs in the DFT code, with no zero-point terms. A learned potential proposed the structures, r²SCAN+rVV10 converged them, and any other method is a single point on those. This sort of step hasn't been checked against measurements. In a related check of 14 measured bonds of H, O, Cl and I atoms to metals, r²SCAN+rVV10 overbound by a mean 12% (28% in the four with a halogen), where RPBE erred by 5%. RPBE has no dispersion term, so can put a state that dispersion binds, as it does a large adsorbed molecule, far too high. The methods' agreement is therefore also counted without it. Each member's path starts from just one arrangement. So a difference of several tenths of an eV, or as much as a barrier itself, may only reflect the side from which the ligand comes, or a missed path."], "members": [{"member": "1", "note": "Its own record lists a doubt. It counts from a form of the surface 0.19 eV below the prepared one. The barrier counts from before a move of 2.6 Å to the path's start, whose own saddle wasn't located. ", "r²SCAN+rVV10": 1.52, "rev-vdW-DF2": 1.31, "RPBE": 1.19}, {"member": "4", "note": "Its own record lists a doubt. It counts from a form of the surface 0.31 eV below the prepared one. Its path ends 0.34 eV above the lowest adsorbed product found.", "r²SCAN+rVV10": 1.55, "rev-vdW-DF2": 1.4, "RPBE": 1.2}, {"member": "9", "note": "Its own record lists a doubt. The barrier counts from before a move of 2.7 Å to the path's start, whose own saddle wasn't located. Its path ends 0.44 eV above the lowest adsorbed product found. ", "r²SCAN+rVV10": 1.43, "rev-vdW-DF2": 1.29, "RPBE": 1.27}], "agreement": {"margin": 0.03, "all methods but RPBE": {"on_each_member's_sign": {"agree": 3, "disagree": 0}, "on_each_pair's_order": {"agree": 1, "disagree": 0, "too_close_to_tell": 2}}, "all methods": {"on_each_member's_sign": {"agree": 3, "disagree": 0}, "on_each_pair's_order": {"agree": 0, "disagree": 2, "too_close_to_tell": 1}}, "rev-vdW-DF2 against r²SCAN+rVV10": {"on_each_member's_sign": {"agree": 3, "disagree": 0}, "on_each_pair's_order": {"agree": 1, "disagree": 0, "too_close_to_tell": 2}, "mean_difference": -0.167, "mean_absolute_difference_as_percent_of_the_mean_size": 11.1, "mean_absolute_difference_in_changes_between_members_as_percent_of_their_mean_size": 58.3}, "RPBE against r²SCAN+rVV10": {"on_each_member's_sign": {"agree": 3, "disagree": 0}, "on_each_pair's_order": {"agree": 0, "disagree": 2, "too_close_to_tell": 1}, "mean_difference": -0.28, "mean_absolute_difference_as_percent_of_the_mean_size": 18.7, "mean_absolute_difference_in_changes_between_members_as_percent_of_their_mean_size": 158.3}}}, {"quantity": "the reaction energy of the ligand's uptake, to the lowest adsorbed product found, in eV", "methods_and_checks": ["Plane-wave PAW DFT on slabs in the DFT code, with no zero-point terms. A learned potential proposed the structures, r²SCAN+rVV10 converged them, and any other method is a single point on those. This sort of step hasn't been checked against measurements. In a related check of 14 measured bonds of H, O, Cl and I atoms to metals, r²SCAN+rVV10 overbound by a mean 12% (28% in the four with a halogen), where RPBE erred by 5%. RPBE has no dispersion term, so can put a state that dispersion binds, as it does a large adsorbed molecule, far too high. The methods' agreement is therefore also counted without it."], "members": [{"member": "1", "note": "Its own record lists a doubt. It counts from a form of the surface 0.19 eV below the prepared one. r²SCAN+rVV10 chose that product, and in RPBE the path's end is lower.", "r²SCAN+rVV10": 0.97, "rev-vdW-DF2": 0.82}, {"member": "4", "note": "Its own record lists a doubt. It counts from a form of the surface 0.31 eV below the prepared one.", "r²SCAN+rVV10": 0.7, "rev-vdW-DF2": 0.58, "RPBE": 0.2}, {"member": "9", "note": "Its own record lists a doubt.", "r²SCAN+rVV10": 0.5, "rev-vdW-DF2": 0.4, "RPBE": 0.2}]}, {"quantity": "the desorption energy of the lowest adsorbed product found, in eV", "methods_and_checks": ["Plane-wave PAW DFT on slabs in the DFT code, with no zero-point terms. A learned potential proposed the structures, r²SCAN+rVV10 converged them, and any other method is a single point on those. This sort of step hasn't been checked against measurements. In a related check of 14 measured bonds of H, O, Cl and I atoms to metals, r²SCAN+rVV10 overbound by a mean 12% (28% in the four with a halogen), where RPBE erred by 5%. RPBE has no dispersion term, so can put a state that dispersion binds, as it does a large adsorbed molecule, far too high. The methods' agreement is therefore also counted without it."], "members": [{"member": "1", "note": "Its own record lists a doubt. r²SCAN+rVV10 chose that product, and in RPBE the path's end is lower.", "r²SCAN+rVV10": 4.9, "rev-vdW-DF2": 4.44, "RPBE": 3.14}, {"member": "4", "note": "Its own record lists a doubt.", "r²SCAN+rVV10": 5.06, "rev-vdW-DF2": 4.62, "RPBE": 3.41}, {"member": "9", "note": "Its own record lists a doubt.", "r²SCAN+rVV10": 4.0, "rev-vdW-DF2": 3.56, "RPBE": 2.3}], "agreement": {"margin": 0.03, "all methods but RPBE": {"on_each_member's_sign": {"agree": 3, "disagree": 0}, "on_each_pair's_order": {"agree": 3, "disagree": 0}}, "all methods": {"on_each_member's_sign": {"agree": 3, "disagree": 0}, "on_each_pair's_order": {"agree": 3, "disagree": 0}}, "rev-vdW-DF2 against r²SCAN+rVV10": {"on_each_member's_sign": {"agree": 3, "disagree": 0}, "on_each_pair's_order": {"agree": 3, "disagree": 0}, "mean_difference": -0.447, "mean_absolute_difference_as_percent_of_the_mean_size": 9.6, "mean_absolute_difference_in_changes_between_members_as_percent_of_their_mean_size": 1.9}, "RPBE against r²SCAN+rVV10": {"on_each_member's_sign": {"agree": 3, "disagree": 0}, "on_each_pair's_order": {"agree": 3, "disagree": 0}, "mean_difference": -1.7, "mean_absolute_difference_as_percent_of_the_mean_size": 36.6, "mean_absolute_difference_in_changes_between_members_as_percent_of_their_mean_size": 10.4}}}, {"quantity": "the reaction energy, to the product in the gas, in eV", "methods_and_checks": ["Plane-wave PAW DFT on slabs in the DFT code, with no zero-point terms. A learned potential proposed the structures, r²SCAN+rVV10 converged them, and any other method is a single point on those. This sort of step hasn't been checked against measurements. In a related check of 14 measured bonds of H, O, Cl and I atoms to metals, r²SCAN+rVV10 overbound by a mean 12% (28% in the four with a halogen), where RPBE erred by 5%. RPBE has no dispersion term, so can put a state that dispersion binds, as it does a large adsorbed molecule, far too high. The methods' agreement is therefore also counted without it."], "members": [{"member": "1", "note": "Its own record lists a doubt. It counts from a form of the surface 0.19 eV below the prepared one.", "r²SCAN+rVV10": 5.88, "rev-vdW-DF2": 5.26, "RPBE": 3.78}, {"member": "4", "note": "Its own record lists a doubt. It counts from a form of the surface 0.31 eV below the prepared one.", "r²SCAN+rVV10": 5.76, "rev-vdW-DF2": 5.2, "RPBE": 3.61}, {"member": "9", "note": "Its own record lists a doubt.", "r²SCAN+rVV10": 4.5, "rev-vdW-DF2": 3.95, "RPBE": 2.49}], "agreement": {"margin": 0.03, "all methods but RPBE": {"on_each_member's_sign": {"agree": 3, "disagree": 0}, "on_each_pair's_order": {"agree": 3, "disagree": 0}}, "all methods": {"on_each_member's_sign": {"agree": 3, "disagree": 0}, "on_each_pair's_order": {"agree": 3, "disagree": 0}}, "rev-vdW-DF2 against r²SCAN+rVV10": {"on_each_member's_sign": {"agree": 3, "disagree": 0}, "on_each_pair's_order": {"agree": 3, "disagree": 0}, "mean_difference": -0.577, "mean_absolute_difference_as_percent_of_the_mean_size": 10.7, "mean_absolute_difference_in_changes_between_members_as_percent_of_their_mean_size": 5.1}, "RPBE against r²SCAN+rVV10": {"on_each_member's_sign": {"agree": 3, "disagree": 0}, "on_each_pair's_order": {"agree": 3, "disagree": 0}, "mean_difference": -2.09, "mean_absolute_difference_as_percent_of_the_mean_size": 38.8, "mean_absolute_difference_in_changes_between_members_as_percent_of_their_mean_size": 10.1}}}]}